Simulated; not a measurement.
{"formula": "LaOF", "space_group": "R-3m", "property": "point defect", "of": {"defect": "O on F's site"}, "method": {"name": "HSE06 supercell at one k-point, with the atoms held where r²SCAN left them after a search in PBEsol, and corrected for its size", "program": "VASP 6.6.1, with our DFT code for the band gap and the permittivities, and pydefect 0.10.1 for the correction", "known_error": "This sort of defect wasn't checked systematically, but donors' levels deeper than 0.1 eV were 0.3 eV from measured ones on average, and anion vacancies' 0.5 eV; it binds localised holes less deeply than our study in r²SCAN, by up to 2 eV in the widest gaps."}, "notes": ["Charges from +1 to −1 were calculated, in a supercell of 66 atoms whose images lie 10.7 Å apart. There, at one mean-value k-point, away from Γ, VASP relaxed nine defect structures with PBEsol, and then, with r²SCAN, the best at each charge that the defect held. A relaxation stops, often at its first step in the second functional, once it is predicted to gain under 4 meV more in the first or 8 meV in the second, and that gain is counted. One that runs out of steps may have up to 50 meV left. The size correction (after Kumagai and Oba) uses a static permittivity of 12.7 to 14.7 by axis.", "Only the nearest neighbours are listed, so longer bonds may be left out.", "The remaining notes are on the crystal's structure and ground state.", "The gap in r²SCAN is typically 20 to 30% too narrow, by our tests."], "caution": "Some of these results are doubtful; see the notes after them.", "structure": {"cell": {"a": 4.049, "c": 20.224}, "sites": [["La", "6c", 0, 0, 0.2419], ["O", "6c", 0, 0, 0.1228], ["F", "6c", 0, 0, 0.3706]], "relaxed_in": "r²SCAN", "starting_structure": "a calculated one from the Materials Project"}, "values": {"host_band_gap_eV": 5.85, "stable_charges": [0, -1], "further_charges_may_be_stable": true, "transition_levels": [{"charges": "0/-1", "above_valence_band_eV": 0.83, "below_conduction_band_eV": 5.02}]}, "ground_state": {"method": "r²SCAN", "program": "our DFT code", "energy_above_hull_meV_per_atom": 0, "magnetic_order": "none"}, "notes_on_the_results": {"notes": ["VASP then ran HSE06 on two of the defect's structures and on the perfect cell, with the atoms held. Those are the states that were stable in r²SCAN or might become so, and the hybrid hasn't tested any other charge. The valence-band top is the perfect cell's highest level, moved by r²SCAN's step from its k-point to the true top, and the gap of 5.9 eV is HSE06's by our DFT code.", "As the Fermi level rises through the gap, the defect's charge goes from 0 to −1. (0/−1) lies 0.83 eV above the valence-band top and 5.02 eV below the conduction-band bottom. No positive state was found to be stable in the gap (but no starting structure put a second hole into the first one's distortion).", "Counting from the valence-band top, the study from r²SCAN's energies, in the same gap, has (0/−1) at 1.23 eV. That study's energy at a charge of 0 isn't plain r²SCAN's, whose self-interaction tends to spread a carrier. The trapped hole's energy is taken from its orbital, as calculated in the same structure without that carrier.", "At a charge of −1, it has 4 La at 2.43 to 2.49 Å, 3 F at 2.87 Å and 3 O at 2.94 Å, where F had 4 La at 2.59 Å, 3 F at 2.78 Å and 3 O at 2.91 Å. At a charge of 0, with one unpaired electron and 81% of the atoms' spin on one O, it has 4 La at 2.54 to 2.63 Å, 3 O at 2.75 to 2.94 Å and 3 F at 2.78 to 2.83 Å, where F had 4 La at 2.59 Å, 3 F at 2.78 Å and 3 O at 2.91 Å.", "With self-interaction taken out, the study in r²SCAN traps a hole 1.23 eV from the valence-band top, at a charge of 0. Methods can differ by half an eV or more on such a carrier, even on one structure.", "Much of the conduction-band bottom lies on La, whose 4f levels r²SCAN misplaces, so the defect's levels are less sure than usual.", "HSE06 often makes so wide a gap too narrow, by a few tenths of an eV or, in the widest, by over 2 eV, so levels may lie further from one edge or both than is given, and one just inside the true gap may be missed."]}, "run_times": {"this_property": ["Our DFT code, r²SCAN single point (6 atoms, 108 k-points): 5 s on 4 vCPUs (AMD EPYC).", "Our DFT code, HSE06 single point with band energies (6 atoms, 64 k-points, bands at 1 k-point): 16 s on 16 vCPUs (AMD EPYC).", "Our DFT code, r²SCAN single point with band energies (6 atoms, 196 k-points, bands at 4 k-points): 5 s on 4 vCPUs (AMD EPYC).", "Our DFT code, r²SCAN DFPT Γ-point phonons, permittivity and Born charges with their ground state (6 atoms, 108 k-points, further k-points of its own for the field's response): 23 s on 4 vCPUs (AMD EPYC).", "pydefect, finite-size charge corrections, 15 runs: 2 s each on 4 vCPUs, summing to 30 s.", "Its runs, timed or not, include those on the perfect crystal, and the semilocal search for the defect's structures."]}}